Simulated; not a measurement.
{"formula": "Ag2HgSeI2", "space_group": "Cmc2_1", "property": "electric field gradients and quadrupole couplings", "method": {"name": "r²SCAN+rVV10", "program": "dft", "known_error": "These runs use's own PAW data, which differ from the ground state's."}, "notes": ["The gradients are for atoms at rest. Vzz is the tensor's principal value of largest size. A coupling is the size of eQVzz/h, for the isotope's tabulated quadrupole moment Q (Stone, IAEA, INDC(NDS)-0833, 2021).", "Spin–orbit coupling is left out, which can move the gradients at and beside Hg and I. In our tests it moved some heavy elements' by next to nothing, and Bi's in Bi₂Se₃ by over half.", "We haven't compared a gradient at Hg with measurement, so the known error doesn't cover it.", "The remaining notes are on the crystal's structure and ground state.", "r²SCAN+rVV10 puts Cu's and Ag's filled d levels too high, so such a compound's gap is typically 1 to 2 eV too narrow, and can close.", "With spin–orbit coupling a gap in r²SCAN+rVV10 is usually too narrow, so it needn't be nearer the real one than the gap without."], "caution": "Some of these results are doubtful; see the notes after them.", "values": {"sites": {"Ag": {"Vzz_1e21_V_per_m2": -3.08, "asymmetry": 0.83}, "Hg": {"Vzz_1e21_V_per_m2": -59.5, "asymmetry": 0.01, "Vzz_axis": "towards a neighbouring Se", "isotope": "201Hg", "quadrupole_coupling_size_MHz": 556, "highest_NQR_line_MHz": 278}, "Se": {"Vzz_1e21_V_per_m2": -23.8, "asymmetry": 0.32}, "I": {"Vzz_1e21_V_per_m2": 6.15, "asymmetry": 0.95, "isotope": "127I", "quadrupole_coupling_size_MHz": 102, "highest_NQR_line_MHz": 27.3}}}, "structure": {"cell": {"a": 14.161, "b": 7.451, "c": 7.236}, "sites": [["Ag", "8b", 0.1686, 0.1514, 0], ["Hg", "4a", 0, 0.4807, 0.379], ["Se", "4a", 0, 0.2707, 0.1106], ["I", "8b", 0.1561, 0.2146, 0.6087]], "relaxed_in": "r²SCAN+rVV10", "starting_structure": "a calculated one, made by putting other elements into a structure from the Materials Project or the Crystallography Open Database and relaxing it with the learned potential PET-OMat"}, "ground_state": {"method": "r²SCAN+rVV10", "program": "dft", "energy_above_hull_meV_per_atom": 7, "magnetic_order": "none"}, "notes_on_the_results": {"notes": ["Among the atoms of Hg, Vzz lies along 2 different directions.", "Where the asymmetry is near 1, Vzz's sign and axis say little."]}, "run_times": {"this_property": ["r²SCAN+rVV10 single point with electric field gradients (12 atoms, 96 k-points): 67 s on 4 vCPUs (Intel Xeon)."]}}